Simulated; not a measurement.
{"formula": "Zr4MnRu3", "space_group": "P4/mmm", "property": "plasma frequency and Fermi velocity", "method": {"name": "r²SCAN", "program": "The DFT code and BoltzTraP2 26.3.1", "known_error": "In our tests on 28 metals, its plasma frequencies missed the measured ones by 13% in the median and were mostly too high, most of all in the magnets Fe and FeSn, at 1.7 and 2.6 times the measured."}, "notes": ["BoltzTraP2 interpolated the bands from 360 irreducible k-points. The sums over the Fermi surface are at 300 K, without spin–orbit coupling. The plasma frequency is Drude's, unscreened. All electrons are taken to have one mean free path λ, which isn't calculated. Correlations that make electrons heavier are left out.", "These are the figures of the magnetic order that is given, and can change much with that order.", "The remaining notes are on the crystal's structure and ground state.", "r²SCAN can give a metal moments that are too large, or that the real one lacks, and can choose the wrong order."], "structure": {"cell": {"a": 3.246, "c": 13.353}, "sites": [["Zr", "2g", 0, 0, 0.1319], ["Zr", "2g", 0, 0, 0.377], ["Mn", "1c", 0.5, 0.5, 0], ["Ru", "1d", 0.5, 0.5, 0.5], ["Ru", "2h", 0.5, 0.5, 0.2558]], "relaxed_in": "r²SCAN", "starting_structure": "a calculated one from the Alexandria database"}, "values": {"plasma_frequency_eV": 3.85, "rms_fermi_velocity_1e5_m_per_s": 4.47, "resistivity_times_mean_free_path_1e-16_ohm_m2": 16.0, "lowest_plasma_frequency_eV": 3.7, "highest_plasma_frequency_eV": 3.92, "resistivity_times_mean_free_path_along_best_axis_1e-16_ohm_m2": 14.8, "resistivity_times_mean_free_path_along_worst_axis_1e-16_ohm_m2": 18.8, "spin_polarisation_of_current_percent": 17}, "ground_state": {"method": "r²SCAN", "program": "dft", "energy_above_hull_meV_per_atom": 38, "magnetic_order": "ferromagnetic"}, "notes_on_the_results": {"notes": ["The plasma frequency is 3.92 eV in the ab plane and 3.70 along c, with a root mean square of 3.85.", "The resistivity times λ is 14.8 × 10⁻¹⁶ Ω m² in the ab plane and 18.8 along c, with a harmonic mean of 16.0.", "The mean plasma frequency is 2.95 eV for the majority spin and 2.48 eV for the minority spin, which add in squares. In these sums the two spins have 0.26 and 0.24 states per eV and atom, with root-mean-square velocities of 4.79 and 4.11 × 10⁵ m/s. With one relaxation time, the current's spin polarisation is 17%, in favour of the majority spin."]}, "run_times": {"this_property": ["r²SCAN single point with band energies, 5 runs (8 atoms, 968 k-points, spin-polarised): from 15 s (bands at 70 k-points) to 27 s (bands at 320 k-points) on 16 vCPUs (AMD EPYC), summing to 1.8 min.", "BoltzTraP2, band interpolation and Boltzmann transport, 3 runs (8 atoms, 15 bands): from 7 s (70 irreducible k-points) to 8 s (360 irreducible k-points) on 4 vCPUs (Intel Xeon), summing to 22 s.", "Together these used 31 vCPU-minutes."]}}